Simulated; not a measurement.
{"formula": "LiCe3Pa3S8", "space_group": "R-3m", "property": "Bader charges", "method": {"name": "r²SCAN, with Bader's analysis of the density", "program": "our DFT code", "known_error": "In our tests on over 100 crystals, our DFT code's and VASP's mean charges of an element differed by 0.01 e in the median, and by about 0.3 e at most, in perchlorates, where our DFT code's match a calculation with all the electrons."}, "notes": ["Sites are numbered by element in the order of the structure's list, and are given only where an element's atoms differ by 0.05 e or more.", "A Bader charge is not an oxidation state: in a salt it's usually smaller, and in an alloy it also counts how the atoms share the space.", "Our own script averages the atoms' charges, and gives any maximum of the density on a bond between two like atoms of a non-metal or metalloid to those atoms.", "Electrons between the atoms, as in an electride, count as an atom's unless the density has a maximum there.", "The values leave out spin–orbit coupling.", "The remaining notes are on the crystal's structure and ground state.", "Few compounds of Pa have been made, so a missing competing phase is likelier than usual.", "r²SCAN leaves the 4f electron of trivalent Ce at the Fermi level, which can make an insulator a metal. A partly filled 4f shell has several states in r²SCAN, and a calculation can end in one that is up to 0.1 eV per atom above the lowest.", "A partly filled 5f shell has several states in r²SCAN, and a calculation can end in one that is up to 0.1 eV per atom above the lowest, with another gap and another ranking of the magnetic orders.", "r²SCAN puts the filled 5f levels of protactinium too high and the empty ones too low, which can close a gap, and then makes its magnetic order unreliable.", "r²SCAN can give a metal moments that are too large, or that the real one lacks, and can choose the wrong order."], "caution": "The crystal's structure or ground state is in some doubt; see the notes after the results.", "values": {"mean_charges_e": {"Li": 0.91, "Ce": 1.6, "Pa": 1.92, "S": -1.43}, "charges_of_unlike_sites_e": {"S1": -1.62, "S2": -1.37}, "mean_basin_volumes_Å3": {"Li": 3.9, "Ce": 21.1, "Pa": 21.2, "S": 28.2}}, "structure": {"cell": {"a": 7.873, "c": 19.955}, "sites": [["Li", "3a", 0, 0, 0], ["Ce", "9d", 0.5, 0, 0.5], ["Pa", "9e", 0.5, 0, 0], ["S", "6c", 0, 0, 0.2532], ["S", "18h", 0.1649, 0.8351, 0.078]], "relaxed_in": "r²SCAN", "starting_structure": "a calculated one from the Alexandria database"}, "ground_state": {"method": "r²SCAN", "program": "our DFT code", "energy_above_hull_meV_per_atom": 44, "magnetic_order": "ferromagnetic", "kind_of_order_is_decided_in_this_method": false}, "notes_on_the_results": {"notes": ["The remaining notes are on the crystal's structure and ground state.", "The ground state's moments on protactinium are the spins alone, without the orbital moments that spin–orbit coupling brings. The real moments on protactinium, and their order, may be quite different, or they may vanish.", "The magnetic order is undecided, since the lowest states are too close to rank with confidence."]}, "run_times": {"this_property": ["Our DFT code, r²SCAN single point with Bader charges (15 atoms, 320 k-points, spin-polarised): 2.5 min on 16 vCPUs (AMD EPYC)."]}}